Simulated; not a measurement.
{"formula": "Ca5V3O12F", "space_group": "P-1", "property": "phonon spectrum", "method": {"name": "harmonic phonons by finite displacements in r²SCAN", "program": "The DFT code for the forces and phonopy 4.13 for the interpolation, with our own scripts for the force constants and sums", "known_error": "In our tests of r²SCAN on insulators without moments, the highest optical frequency at Γ, without any longitudinal shift, was typically 1.3% from the measured one (91 crystals) and the entropy at 298 K 1.2% (62), with nine in ten within about 6 and 4%, but one soft polar mode was 30% too low."}, "notes": ["The force constants are from frozen waves at 8 distinct wavevectors, on a superlattice that is at least 13 Å across.", "The LO–TO splitting is from Born charges and ε∞ found by perturbation theory with r²SCAN.", "The optical frequencies at Γ are without the shift of the longitudinal modes.", "The sums over the modes are given whether or not the crystal survives to each temperature, and leave out anharmonicity and thermal expansion.", "An instability between the calculated wavevectors could be missed, as could a weak one to a uniform strain.", "The Debye temperature is that of a Debye spectrum with the same mean frequency, and can lie far from the usual one, which rests on the sound waves.", "The dispersion's lines are in the reciprocal axes of the conventional cell, and run from Γ up to the wave that doubles the primitive cell. A point with * is interpolated, which is least sure for the lowest branches, and can make a real mode imaginary. At ζ = 0 the longitudinal modes have their shift for that direction. Only the lowest and the highest modes are listed, and … stands for the rest.", "Wavevectors q are in the reciprocal axes of the conventional cell.", "The remaining notes are on the crystal's structure and ground state.", "In our tests on thirteen oxides of pentavalent V, the gap in r²SCAN was from 13% narrower than the measured one to 30% wider, and more often wider."], "structure": {"cell": {"a": 6.992, "b": 9.619, "c": 9.676, "alpha": 119.82, "beta": 91.01, "gamma": 90.43}, "sites": [["Ca", "2i", 0.0029, 0.1609, 0.3061], ["Ca", "2i", 0.2393, 0.7348, 0.0028], ["Ca", "2i", 0.2502, 0.2591, 0.7564], ["Ca", "2i", 0.2613, 0.4971, 0.2436], ["Ca", "2i", 0.4981, 0.1613, 0.3474], ["V", "2i", 0.2386, 0.524, 0.6322], ["V", "2i", 0.2417, 0.8692, 0.3961], ["V", "2i", 0.2705, 0.1018, 0.9727], ["O", "2i", 0.0413, 0.6038, 0.7451], ["O", "2i", 0.0631, 0.1502, 0.9153], ["O", "2i", 0.0732, 0.7233, 0.2985], ["O", "2i", 0.2131, 0.9703, 0.5997], ["O", "2i", 0.2219, 0.3216, 0.5118], ["O", "2i", 0.2453, 0.9879, 0.3118], ["O", "2i", 0.2792, 0.1924, 0.176], ["O", "2i", 0.2749, 0.8955, 0.8746], ["O", "2i", 0.2748, 0.6247, 0.529], ["O", "2i", 0.4157, 0.5618, 0.7686], ["O", "2i", 0.4474, 0.1696, 0.9018], ["O", "2i", 0.452, 0.7714, 0.3664], ["F", "2i", 0.2462, 0.4919, 1.0016]], "relaxed_in": "r²SCAN", "starting_structure": "a measured one from the Crystallography Open Database"}, "values": {"has_imaginary_modes": false, "highest_frequency_cm-1": 937, "optical_frequencies_at_gamma_cm-1": [45, 57, 72, 84, 85, 94, 101, 106, 109, 111, 115, 120, 123, 127, 128, 131, 133, 139, 142, 143, 150, 153, 154, 161, 162, 166, 173, 176, 178, 178, 179, 181, 184, 192, 194, 197, 197, 201, 201, 206, 209, 211, 212, 215, 220, 221, 224, 225, 232, 234, 235, 238, 241, 243, 249, 255, 257, 271, 271, 274, 276, 279, 282, 288, 288, 293, 295, 297, 297, 329, 340, 344, 349, 351, 352, 356, 359, 359, 366, 366, 373, 378, 387, 393, 398, 399, 401, 405, 407, 414, 414, 415, 417, 428, 433, 435, 449, 453, 455, 809, 809, 813, 814, 819, 821, 824, 832, 842, 843, 848, 850, 855, 862, 868, 870, 882, 885, 886, 887, 892, 894, 895, 931], "highest_longitudinal_frequency_at_gamma_cm-1": 937, "frequencies_at_zone_boundary_cm-1": {"q = (0, 1/2, 0)": [41, 51, 61, 71, 80, 82, 87, 92, 104, 104, 107, 109, 113, 117, 117, 120, 122, 126, 128, 131, 132, 135, 142, 150, 150, 156, 157, 158, 160, 164, 165, 167, 170, 172, 176, 181, 182, 188, 195, 198, 198, 202, 209, 210, 212, 214, 220, 223, 226, 228, 231, 236, 238, 239, 243, 247, 248, 253, 257, 271, 273, 276, 277, 279, 285, 287, 290, 291, 292, 303, 305, 319, 329, 333, 342, 344, 352, 353, 356, 356, 360, 365, 370, 378, 386, 387, 392, 398, 401, 404, 406, 408, 409, 415, 416, 423, 425, 430, 440, 448, 459, 461, 809, 809, 815, 816, 825, 826, 833, 834, 837, 845, 854, 855, 863, 864, 866, 873, 885, 885, 887, 887, 891, 920, 920, 929], "q = (0, 0, 1/2)": [49, 51, 64, 67, 75, 82, 85, 92, 105, 105, 106, 112, 113, 117, 119, 121, 123, 130, 130, 131, 132, 136, 142, 143, 153, 153, 153, 157, 161, 161, 166, 167, 174, 175, 176, 178, 186, 192, 194, 195, 201, 201, 203, 209, 212, 213, 215, 218, 225, 226, 230, 234, 240, 241, 244, 246, 253, 260, 262, 268, 272, 278, 280, 280, 282, 285, 285, 287, 301, 301, 302, 326, 326, 337, 340, 347, 347, 353, 356, 359, 364, 364, 373, 380, 381, 386, 395, 396, 400, 403, 406, 407, 409, 414, 414, 425, 426, 430, 442, 445, 457, 462, 809, 811, 814, 816, 824, 826, 828, 834, 840, 849, 853, 856, 860, 865, 868, 871, 884, 884, 886, 888, 890, 917, 920, 934], "q = (0, 1/2, 1/2)": [52, 54, 57, 65, 76, 82, 86, 89, 95, 104, 110, 110, 113, 118, 123, 126, 127, 130, 133, 133, 137, 139, 141, 146, 151, 152, 156, 156, 159, 160, 161, 166, 167, 172, 175, 180, 181, 190, 194, 195, 196, 200, 208, 208, 212, 215, 222, 223, 225, 227, 229, 231, 236, 238, 244, 246, 251, 260, 270, 271, 271, 275, 278, 279, 281, 290, 292, 293, 295, 299, 302, 322, 328, 333, 344, 347, 351, 352, 356, 358, 361, 363, 369, 383, 387, 390, 393, 395, 398, 401, 404, 404, 408, 411, 416, 424, 428, 433, 443, 444, 457, 461, 807, 813, 816, 817, 824, 827, 830, 831, 839, 850, 853, 854, 858, 864, 867, 871, 885, 885, 887, 889, 891, 919, 922, 930], "q = (1/2, 0, 0)": [59, 60, 69, 69, 78, 85, 94, 97, 98, 101, 113, 116, 123, 124, 127, 128, 136, 136, 140, 142, 143, 144, 146, 147, 148, 152, 153, 157, 160, 162, 171, 172, 178, 179, 186, 189, 191, 193, 200, 201, 206, 206, 208, 210, 212, 216, 221, 221, 224, 226, 231, 234, 234, 238, 239, 242, 243, 251, 254, 257, 262, 266, 272, 275, 277, 279, 284, 284, 288, 291, 296, 297, 342, 342, 345, 349, 353, 354, 362, 363, 369, 372, 376, 381, 381, 385, 392, 393, 395, 400, 400, 403, 411, 413, 426, 428, 430, 433, 440, 441, 446, 449, 806, 809, 809, 810, 820, 822, 827, 830, 836, 838, 867, 868, 871, 872, 879, 880, 881, 886, 893, 896, 902, 902, 916, 919], "q = (1/2, 0, 1/2)": [60, 68, 80, 83, 83, 90, 94, 94, 100, 102, 105, 108, 111, 114, 118, 122, 123, 131, 136, 141, 144, 145, 148, 155, 158, 160, 163, 166, 168, 169, 170, 182, 183, 183, 184, 187, 188, 194, 196, 198, 198, 204, 205, 210, 213, 214, 215, 217, 225, 228, 229, 231, 233, 239, 240, 242, 247, 255, 258, 259, 262, 264, 264, 270, 281, 281, 284, 286, 286, 290, 302, 306, 331, 337, 344, 346, 348, 351, 358, 364, 372, 374, 376, 380, 382, 383, 396, 399, 400, 401, 404, 407, 416, 416, 423, 425, 432, 433, 438, 442, 442, 446, 806, 808, 812, 814, 815, 821, 835, 836, 838, 844, 856, 858, 865, 875, 876, 878, 883, 886, 887, 896, 905, 907, 919, 921], "q = (1/2, 1/2, 1/2)": [66, 72, 77, 79, 80, 83, 90, 97, 100, 102, 102, 105, 109, 114, 123, 128, 129, 135, 136, 137, 143, 147, 150, 153, 156, 158, 162, 162, 167, 168, 174, 179, 182, 183, 185, 188, 192, 194, 196, 198, 199, 202, 204, 209, 211, 217, 221, 221, 226, 227, 227, 230, 235, 243, 244, 246, 247, 251, 255, 255, 262, 263, 267, 269, 277, 277, 278, 290, 291, 293, 300, 306, 326, 338, 342, 348, 349, 354, 360, 364, 370, 372, 378, 381, 382, 385, 392, 396, 396, 402, 406, 406, 411, 417, 428, 430, 433, 435, 437, 437, 444, 445, 806, 807, 813, 815, 818, 819, 834, 836, 840, 841, 848, 860, 867, 872, 877, 879, 882, 885, 895, 895, 902, 909, 918, 920], "q = (1/2, 1/2, 0)": [68, 68, 76, 77, 92, 93, 94, 94, 99, 101, 101, 109, 112, 115, 119, 124, 128, 132, 135, 136, 138, 142, 153, 155, 157, 158, 163, 164, 168, 169, 172, 173, 177, 183, 184, 186, 193, 194, 196, 196, 201, 205, 211, 212, 214, 215, 220, 221, 222, 226, 228, 232, 237, 239, 243, 244, 249, 252, 257, 258, 260, 261, 266, 270, 276, 279, 284, 286, 290, 292, 298, 301, 331, 341, 346, 347, 349, 352, 355, 363, 370, 372, 374, 380, 382, 388, 390, 396, 399, 401, 402, 404, 417, 422, 426, 430, 431, 434, 436, 439, 441, 446, 803, 806, 812, 815, 818, 823, 834, 838, 842, 843, 852, 857, 868, 871, 872, 879, 882, 886, 895, 898, 900, 908, 919, 919]}, "dispersion_cm-1": {"(ζ, 0, 0)": {"ζ = 0": [0, 0, 0, 45, 57, 73, 84, 86, 94, 101, 106, 109, 111, 115, 120, 125, 127, "…", 892, 892, 895, 929, 931], "ζ = 1/4*": [33, 38, 61, 70, 78, 79, 81, 86, 93, 98, 101, 113, 120, 122, 124, "…", 895, 896, 898, 923, 926], "ζ = 1/2": [59, 60, 69, 69, 78, 85, 94, 97, 98, 101, 113, 116, 123, 124, 127, "…", 896, 902, 902, 916, 919]}, "(0, ζ, 0)": {"ζ = 0": [0, 0, 0, 45, 57, 72, 84, 87, 98, 101, 106, 109, 111, 115, 120, 125, 127, "…", 887, 892, 894, 929, 931], "ζ = 1/4*": [25, 34, 46, 58, 70, 77, 86, 92, 97, 102, 104, 109, 112, 115, 117, "…", 888, 891, 907, 929, 930], "ζ = 1/2": [41, 51, 61, 71, 80, 82, 87, 92, 104, 104, 107, 109, 113, 117, 117, "…", 887, 891, 920, 921, 929]}, "(0, 0, ζ)": {"ζ = 0": [0, 0, 0, 45, 57, 77, 84, 85, 94, 101, 106, 109, 111, 116, 120, 124, 127, "…", 887, 892, 895, 929, 934], "ζ = 1/4*": [28, 33, 55, 61, 65, 75, 83, 90, 96, 102, 107, 109, 111, 115, 118, "…", 888, 891, 905, 927, 934], "ζ = 1/2": [49, 51, 64, 67, 75, 82, 85, 92, 105, 105, 106, 112, 113, 117, 119, "…", 888, 890, 917, 920, 934]}}, "density_of_states": {"bin_width_cm-1": 50, "percent_of_modes": [1, 6, 12, 13, 13, 11, 5, 10, 9, 1, 0, 0, 0, 0, 0, 0, 8, 9, 3]}, "mean_frequency_cm-1": 363, "mean_frequency_by_element_cm-1": {"Ca": 201, "V": 429, "O": 426, "F": 225}, "debye_temperature_of_the_mean_frequency_K": 697, "widest_gap_cm-1": 339, "branch_groups": [{"branches": 102, "range_cm-1": [0, 463], "kinetic_energy_percent": {"O": 53, "Ca": 29, "V": 12}}, {"branches": 24, "range_cm-1": [802, 937], "kinetic_energy_percent": {"O": 75, "V": 24}}], "zero_point_energy_meV_per_atom": 67.6, "vibrational_free_energy_meV_per_atom": {"50 K": 67, "100 K": 66, "200 K": 56, "298 K": 38, "600 K": -53, "1000 K": -228}, "vibrational_entropy_J_per_K_mol_atoms": {"50 K": 1.4, "100 K": 5.4, "200 K": 14.0, "298 K": 20.9, "600 K": 35.7, "1000 K": 47.8}, "isochoric_heat_capacity_J_per_K_mol_atoms": {"50 K": 3.2, "100 K": 8.9, "200 K": 15.7, "298 K": 19.0, "600 K": 22.9, "1000 K": 24.1}, "isochoric_specific_heat_at_298_K_J_per_g_K": 0.708, "mean_on_site_force_constant_N_per_m": {"Ca": 111, "V": 844, "O": 241, "F": 65}, "rms_displacement_along_one_axis_at_298_K_Å": {"Ca": 0.095, "V": 0.077, "O": 0.113, "F": 0.128}, "rms_displacement_along_one_axis_at_0_K_Å": {"Ca": 0.05, "V": 0.039, "O": 0.064, "F": 0.07}, "rms_displacement_by_axis_at_298_K_Å": {"Ca": {"a": 0.085, "b": 0.1, "c": 0.096}, "V": {"a": 0.077, "b": 0.078, "c": 0.076}, "O": {"a": 0.109, "b": 0.118, "c": 0.112}, "F": {"a": 0.161, "b": 0.109, "c": 0.105}}}, "ground_state": {"method": "r²SCAN", "program": "dft", "energy_above_hull_meV_per_atom": 0, "magnetic_order": "none"}, "notes_on_the_results": {"notes": ["The zone's boundary is listed only where a wave doubles the cell. The softest mode there has 44% of its kinetic energy on O, 33% on Ca and 21% on V. O moves furthest."]}, "run_times": {"this_property": ["r²SCAN single point, 568 runs: from 13 s (42 atoms, 32 k-points) to 2.0 min (84 atoms, 16 k-points) on 16 vCPUs, summing to 8.6 h.", "r²SCAN DFPT permittivity and Born charges with their ground state (42 atoms, 24 k-points, further k-points of its own for the field's response): 50 s on 16 vCPUs (Intel Xeon).", "phonopy, phonon spectrum and thermal properties from given force constants (42 atoms): 22 s on 4 vCPUs (AMD EPYC).", "phonopy, phonon density of states from given force constants (42 atoms): 8 s on 4 vCPUs (AMD EPYC).", "phonopy, phonon dispersion from given force constants (42 atoms): 2 s on 4 vCPUs (AMD EPYC).", "Together these used 138 vCPU-hours."]}}